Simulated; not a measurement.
{"formula": "CsKNaCl3", "space_group": "P2_1/m", "property": "refractive index and optical absorption", "method": {"name": "r²SCAN+rVV10 by independent particles, moved to HSE06's gap, without excitons, local fields, phonons or spin–orbit coupling", "program": "dft", "known_error": "In our tests on 54 crystals with direct gaps over 1.2 eV, it missed the refractive index measured below the gap by 3% on average, while Abbe numbers were about a quarter too high, and absorption near the edge was often only half the measured."}, "notes": ["The onsets rest on HSE06's gap, which is too narrow in such halides, and leave out excitons, which lower a real edge and so take back part of that error. In our tests on five, that gap lay from 1.5 eV under the measured edge of absorption to 0.3 above it.", "The remaining notes are on the crystal's structure and ground state.", "The gap of a halide in r²SCAN+rVV10 is typically 25 to 35% too narrow, by our tests."], "caution": "The crystal's structure or ground state is in some doubt; see the notes after the results.", "values": {"refractive_index_at_long_wavelengths": 1.57, "electronic_permittivity": 2.48, "refractive_index_at_589_nm": 1.59, "birefringence_at_long_wavelengths": 0.007, "birefringence_at_589_nm": 0.007, "abbe_number": 49, "onset_of_direct_absorption_at_1_per_μm_eV": 6.25, "onset_above_band_gap_eV": 0.19, "onset_of_direct_absorption_at_10_per_μm_eV": 7.15, "direct_absorption_at_589_nm_per_μm": 0, "efficiency_of_an_ideal_solar_cell_0.5_μm_thick_by_direct_absorption_percent": 0.0}, "structure": {"cell": {"a": 7.734, "b": 4.474, "c": 11.028, "beta": 102.64}, "sites": [["Cs", "2e", 0.3454, 0.25, 0.3182], ["K", "2e", 0.7618, 0.25, 0.053], ["Na", "2e", 0.1255, 0.25, 0.6432], ["Cl", "2e", -0.038, 0.25, 0.8369], ["Cl", "2e", 0.435, 0.25, 0.8296], ["Cl", "2e", 0.7922, 0.25, 0.4723]], "relaxed_in": "r²SCAN+rVV10", "starting_structure": "a calculated one from the Alexandria database"}, "ground_state": {"method": "r²SCAN+rVV10", "program": "dft", "energy_above_hull_meV_per_atom": 38, "magnetic_order": "none"}, "notes_on_the_results": {"notes": ["Every transition is moved up by 0.79 eV, which makes the least direct gap 6.06 eV, as in HSE06. That is also its band gap.", "The transition across r²SCAN+rVV10's least direct gap, at Γ, is allowed: its Kane energy 2|p|²/m is 1.33 eV, as a mean over polarisations.", "Some polarisation reaches 1 per μm at 6.09 eV, and at 6.40 eV all of them do, a spread of 0.31 eV. The first polarisation lies nearly perpendicular to the bc plane and the last along b, 90° apart.", "Up to 13 eV, the mean ε₂, smoothed by 0.1 eV, has peaks of 2.7 at 9.4 eV and 2.9 at 10.7 eV.", "The remaining notes are on the crystal's structure and ground state.", "The crystal's relaxation moved far from the starting structure."]}, "run_times": {"this_property": ["HSE06 single point with band energies (12 atoms, 18 k-points, bands at 6 k-points): 8 s on 16 vCPUs (AMD EPYC).", "r²SCAN+rVV10 single point with independent-particle optics (12 atoms, 48 k-points, 24-point k-mesh for the optics, 113 bands, k·p interpolation between the k-points): 23 s on 4 vCPUs (AMD EPYC).", "r²SCAN+rVV10 single point with independent-particle optics (12 atoms, 48 k-points, 1 k-point for the optics, 36 empty bands): 22 s on 4 vCPUs (AMD EPYC).", "Together these used 5.1 vCPU-minutes."]}}